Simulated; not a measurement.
{"material": "amorphous SiO₂/largely crystalline HfO₂ with an oxide layer of Mg", "family": "dipole layers between amorphous silica and largely crystalline hafnia", "design": {"dopant": "Mg", "codopant": null, "share": 50}, "added_cations_1e14_per_cm2": {"Mg": 7.26}, "method": "Learned potentials made this structure. NEP89 quenched the two films, and PET-MAD relaxed them, and then, with every mass set to 25 u, melted the middle of the stack at 5000 K, held it at 3200 K for 4.5 ps, cooled it to 1400 K in 9 ps and then to 100 K, and relaxed it. r²SCAN at 500 eV (PAW, Γ point, dipole correction) then relaxed it for up to 12 steps, towards 0.12 eV/Å. Atoms tagged 0 stayed where the potentials put them, and those tagged 2 moved as one body. A threshold shift is the vacuum step of a blank, which is the same stack with a layer of HfO₂, less this stack's.", "check_against_measurements": "This method missed its check: for six elements, differences between mean shifts were 0.32 V off, where 0.25 was allowed and predicting no change gives 0.44. That supports a large change's direction, and not its size. The other quantities are unchecked.", "limits": "There is no silicon channel, gate metal or fixed charge, and the layer was put at the interface by hand. The potentials have no explicit long-range electrostatics. PET-MAD's energies favour large dipoles more than r²SCAN's do, so it probably exaggerates differences between layers. The slab's free faces can set its gap.", "note": "This is one small glass. Its step scatters by about 0.8 V from glass to glass, so only the mean of many is a prediction. A state's shares are as the DFT code divides it among the atoms, and another division would give other shares.", "caution": "Some of these results are doubtful; see the notes after them.", "zero_of_the_shifts": "The blank only adds HfO₂ to HfO₂, which should shift nothing, yet its vacuum step lies 0.26 ± 0.05 V from that of the stack with no layer, for an unknown cause. So the zero of these shifts is unsure by about that much, and those from the blank were mostly more negative than the measured ones.", "threshold_shift_of_all_cells_V": {"mean": -0.404, "standard_error": 0.085, "cells": 128, "mean_from_the_stack_with_no_layer": -0.139}, "r2SCAN": {"vacuum_step_hafnia_less_silica_eV": 1.001, "slab_gap_eV": 2.996, "highest_filled_state_shares": {"Si": 0.0, "O": 0.96, "Hf": 0.04, "Mg": 0.0}, "lowest_empty_state_shares": {"Si": 0.35, "O": 0.64, "Hf": 0.0, "Mg": 0.0}, "threshold_shift_V": -2.796, "largest_force_left_eV_per_angstrom": 0.231, "dopants": {"Mg": {"effective_coordination_number": 4.39, "oxygen_bond_angstrom": 2.022, "share_of_its_oxygens_on_Si": 0.29, "share_of_its_oxygens_on_Hf": 0.75}}, "Si_O_Si_bridges": 42, "oxygens_on_one_Si": 11, "O_O_bonds": 0}, "structure_from_the_learned_potentials": {"cell_angstrom": [10.5, 10.5, 28.0], "elements": "Si O O Si O O Si O O O O O O O O O O O Si Si O Si O O O O Si Si O O Si O O Si Si O Si O Si Si O O O O Si Si O O O O O O O Si Si O O O Si Si Si O O Si O O O Si O O O Si O O O O Hf O O O O Hf O O O O Hf O O O O O O Hf O Hf O O Hf O O O O Hf Hf Hf Hf Hf O Hf Hf Hf Hf O Hf Hf Hf O Hf O O O O Hf O Hf O O O O O O O O O O Hf O O Hf O Hf O O Mg Mg O O O Mg Mg Mg Mg O O Mg O Mg O O", "tags": "0010011010001101100100001001101110110010011110000110110111001001011101011112112111121122221212222122122211212111212211221112211122121222112221121111111111111111", "positions_angstrom": [[9.808, 4.388, 6.027], [6.827, 3.411, 7.821], [9.656, 6.593, 11.931], [0.954, 9.727, 6.475], [6.502, 7.398, 5.479], [5.326, 5.416, 12.5], [2.984, 4.489, 9.176], [2.878, 5.903, 8.383], [8.56, 7.598, 9.793], [0.759, 0.532, 5.489], [5.803, 4.938, 6.031], [9.678, 7.114, 7.483], [2.3, 7.843, 15.428], [4.543, 0.252, 11.193], [9.866, 4.404, 7.642], [3.085, 8.364, 9.224], [9.027, 1.368, 11.934], [4.779, 7.23, 7.316], [6.358, 0.833, 6.463], [8.697, 0.042, 11.02], [8.28, 4.0, 5.633], [10.03, 7.358, 5.919], [0.396, 3.266, 5.534], [7.738, 0.859, 7.361], [6.028, 4.342, 10.356], [0.888, 8.255, 5.793], [6.811, 3.658, 6.225], [9.754, 7.783, 10.902], [1.982, 9.967, 10.956], [4.859, 0.7, 7.179], [0.017, 3.436, 8.732], [2.838, 7.618, 11.837], [6.314, 2.019, 12.253], [3.263, 0.778, 7.613], [5.799, 3.334, 9.09], [4.918, 6.647, 9.894], [3.914, 7.117, 8.659], [10.159, 9.804, 7.497], [5.944, 1.027, 11.054], [6.037, 6.415, 6.674], [4.265, 3.652, 8.64], [0.466, 3.081, 12.456], [5.974, 1.833, 9.639], [3.358, 4.744, 10.731], [4.851, 5.428, 10.987], [0.844, 1.93, 6.34], [7.196, 6.24, 7.833], [6.655, 10.052, 5.482], [10.175, 5.834, 5.353], [2.578, 1.8, 11.916], [1.564, 3.685, 8.965], [2.39, 1.992, 6.902], [0.698, 7.841, 10.191], [3.023, 0.679, 10.827], [7.415, 8.677, 5.876], [9.425, 9.242, 11.592], [9.73, 3.057, 10.028], [3.069, 1.064, 9.212], [9.21, 0.554, 8.008], [8.287, 7.394, 8.251], [1.661, 2.242, 13.225], [6.299, 2.237, 5.618], [8.869, 8.301, 5.232], [2.183, 8.379, 10.623], [10.222, 1.77, 7.539], [8.589, 4.07, 12.141], [7.103, 10.377, 10.972], [3.519, 6.984, 16.083], [7.6, 8.695, 7.518], [9.23, 0.46, 9.567], [2.43, 9.941, 7.143], [9.58, 2.928, 11.692], [6.045, 0.245, 19.02], [1.074, 10.316, 16.681], [6.233, 5.388, 19.054], [6.223, 9.015, 22.757], [4.153, 1.363, 18.506], [4.104, 7.544, 17.478], [2.725, 9.018, 22.759], [0.445, 2.684, 16.569], [1.308, 7.87, 18.104], [8.932, 5.867, 13.605], [9.689, 10.318, 19.072], [4.469, 6.612, 20.755], [6.911, 8.244, 18.858], [7.246, 6.396, 16.612], [4.468, 2.614, 22.331], [9.721, 6.576, 22.716], [0.971, 9.337, 20.946], [2.721, 3.763, 22.768], [9.783, 7.144, 14.778], [6.219, 1.322, 22.702], [5.555, 2.834, 18.688], [2.722, 10.452, 21.226], [0.964, 1.366, 20.746], [6.223, 10.453, 21.229], [4.467, 1.362, 20.745], [6.074, 1.666, 15.001], [9.723, 10.456, 21.232], [9.723, 9.02, 22.764], [9.63, 5.452, 19.094], [4.472, 9.335, 20.94], [7.972, 1.366, 20.75], [4.473, 7.868, 22.336], [10.304, 1.041, 15.718], [8.324, 9.636, 17.826], [0.969, 2.614, 22.336], [1.956, 3.835, 16.204], [6.216, 3.763, 22.759], [1.043, 6.079, 18.65], [7.925, 6.51, 18.527], [7.332, 2.821, 15.89], [7.974, 7.869, 22.336], [5.836, 4.195, 16.41], [6.22, 5.203, 21.235], [2.72, 5.204, 21.241], [4.657, 4.532, 18.117], [0.911, 5.482, 16.724], [0.972, 7.87, 22.341], [9.719, 1.324, 22.706], [7.472, 4.413, 14.386], [7.07, 9.834, 13.916], [6.467, 9.198, 16.587], [9.721, 5.206, 21.242], [7.975, 6.614, 20.754], [5.568, 10.261, 15.101], [2.862, 10.463, 19.138], [9.029, 9.93, 15.974], [7.972, 4.088, 20.949], [7.976, 9.337, 20.943], [2.814, 5.175, 19.055], [2.722, 6.575, 22.712], [9.202, 7.873, 17.66], [2.717, 1.321, 22.697], [0.971, 4.09, 20.954], [6.225, 6.573, 22.706], [5.228, 8.994, 18.185], [3.256, 2.906, 17.515], [4.467, 4.086, 20.944], [7.97, 2.617, 22.336], [9.719, 3.765, 22.768], [6.177, 5.826, 15.14], [4.288, 0.043, 16.912], [0.967, 6.617, 20.758], [7.274, 2.022, 19.066], [8.195, 8.493, 14.858], [2.298, 3.283, 14.293], [3.539, 5.368, 16.321], [8.063, 1.724, 17.362], [2.61, 9.951, 15.682], [6.651, 3.932, 12.42], [3.463, 8.073, 13.543], [1.064, 9.759, 18.588], [4.648, 7.178, 14.886], [1.072, 0.992, 14.097], [7.599, 1.133, 13.494], [7.348, 6.944, 13.852], [0.408, 7.64, 16.289], [3.875, 9.842, 14.219], [8.786, 2.055, 14.695]]}, "structure_after_r2SCAN": {"cell_angstrom": [10.5, 10.5, 28.0], "elements": "Si O O Si O O Si O O O O O O O O O O O Si Si O Si O O O O Si Si O O Si O O Si Si O Si O Si Si O O O O Si Si O O O O O O O Si Si O O O Si Si Si O O Si O O O Si O O O Si O O O O Hf O O O O Hf O O O O Hf O O O O O O Hf O Hf O O Hf O O O O Hf Hf Hf Hf Hf O Hf Hf Hf Hf O Hf Hf Hf O Hf O O O O Hf O Hf O O O O O O O O O O Hf O O Hf O Hf O O Mg Mg O O O Mg Mg Mg Mg O O Mg O Mg O O", "tags": "0010011010001101100100001001101110110010011110000110110111001001011101011112112111121122221212222122122211212111212211221112211122121222112221121111111111111111", "positions_angstrom": [[9.808, 4.388, 6.027], [6.827, 3.411, 7.821], [9.717, 6.656, 11.955], [0.954, 9.727, 6.475], [6.502, 7.398, 5.479], [5.24, 5.382, 12.53], [2.976, 4.483, 9.172], [2.878, 5.903, 8.383], [8.542, 7.581, 9.795], [0.759, 0.532, 5.489], [5.803, 4.938, 6.031], [9.678, 7.114, 7.483], [2.094, 8.032, 15.203], [4.548, 0.228, 11.133], [9.866, 4.404, 7.642], [3.077, 8.38, 9.162], [8.996, 1.4, 11.92], [4.779, 7.23, 7.316], [6.358, 0.833, 6.463], [8.694, 0.072, 11.015], [8.28, 4.0, 5.633], [10.03, 7.358, 5.919], [0.396, 3.266, 5.534], [7.738, 0.859, 7.361], [6.001, 4.359, 10.361], [0.888, 8.255, 5.793], [6.811, 3.658, 6.225], [9.748, 7.812, 10.894], [1.977, 9.966, 10.915], [4.859, 0.7, 7.179], [0.004, 3.456, 8.753], [2.786, 7.576, 11.716], [6.307, 2.012, 12.208], [3.263, 0.778, 7.613], [5.796, 3.342, 9.101], [4.894, 6.646, 9.904], [3.914, 7.117, 8.659], [10.159, 9.804, 7.497], [5.95, 1.007, 11.024], [6.037, 6.415, 6.674], [4.265, 3.652, 8.64], [0.463, 3.137, 12.311], [5.968, 1.836, 9.614], [3.332, 4.734, 10.725], [4.808, 5.428, 11.003], [0.844, 1.93, 6.34], [7.196, 6.24, 7.833], [6.655, 10.052, 5.482], [10.175, 5.834, 5.353], [2.573, 1.831, 11.818], [1.559, 3.676, 8.946], [2.39, 1.992, 6.902], [0.651, 7.887, 10.089], [3.03, 0.671, 10.801], [7.415, 8.677, 5.876], [9.439, 9.277, 11.561], [9.663, 3.071, 9.997], [3.069, 1.066, 9.191], [9.21, 0.554, 8.008], [8.287, 7.394, 8.251], [1.632, 2.293, 13.099], [6.299, 2.237, 5.618], [8.869, 8.301, 5.232], [2.139, 8.388, 10.534], [10.222, 1.77, 7.539], [8.533, 4.132, 12.073], [7.11, 10.37, 10.889], [3.326, 7.192, 15.852], [7.6, 8.695, 7.518], [9.258, 0.468, 9.561], [2.43, 9.941, 7.143], [9.518, 2.975, 11.682], [5.906, 0.463, 18.74], [0.758, 10.232, 16.412], [6.096, 5.608, 18.807], [6.051, 9.255, 22.497], [4.077, 1.578, 18.305], [3.828, 7.735, 17.283], [2.553, 9.258, 22.499], [0.494, 2.67, 16.441], [0.998, 8.019, 17.898], [8.776, 6.066, 13.604], [9.511, 10.574, 18.834], [4.298, 6.852, 20.494], [6.554, 8.459, 18.758], [6.941, 6.705, 16.328], [4.296, 2.855, 22.071], [9.549, 6.816, 22.456], [0.8, 9.577, 20.686], [2.55, 4.003, 22.508], [9.515, 7.348, 14.817], [6.047, 1.562, 22.442], [5.425, 3.091, 18.531], [2.55, 10.692, 20.965], [0.792, 1.607, 20.486], [6.052, 10.693, 20.969], [4.296, 1.602, 20.485], [5.99, 1.762, 14.906], [9.551, 10.697, 20.972], [9.551, 9.26, 22.503], [9.394, 5.72, 18.802], [4.301, 9.575, 20.68], [7.8, 1.606, 20.489], [4.301, 8.109, 22.075], [10.132, 1.189, 15.552], [7.942, 10.112, 17.738], [0.797, 2.855, 22.076], [1.901, 3.931, 16.01], [6.044, 4.003, 22.498], [0.834, 6.205, 18.367], [7.694, 6.858, 18.279], [7.181, 3.007, 15.749], [7.802, 8.109, 22.076], [5.7, 4.368, 16.223], [6.048, 5.443, 20.974], [2.548, 5.444, 20.981], [4.504, 4.769, 17.923], [0.793, 5.472, 16.507], [0.8, 8.111, 22.08], [9.548, 1.564, 22.446], [7.361, 4.577, 14.295], [6.826, 9.849, 13.815], [6.167, 9.377, 16.47], [9.55, 5.446, 20.982], [7.803, 6.855, 20.493], [5.328, 10.389, 14.932], [2.745, 10.616, 18.871], [8.626, 10.321, 15.843], [7.8, 4.329, 20.688], [7.804, 9.578, 20.683], [2.657, 5.396, 18.805], [2.55, 6.816, 22.452], [8.786, 8.299, 17.388], [2.546, 1.561, 22.436], [0.799, 4.33, 20.694], [6.053, 6.813, 22.446], [4.882, 9.175, 18.094], [3.191, 3.12, 17.334], [4.295, 4.326, 20.683], [7.798, 2.857, 22.075], [9.547, 4.006, 22.508], [5.89, 5.959, 14.886], [4.043, 0.262, 16.69], [0.796, 6.858, 20.498], [7.247, 2.649, 18.97], [7.782, 8.49, 15.152], [2.317, 3.33, 14.121], [3.463, 5.563, 16.014], [7.915, 2.019, 17.291], [2.412, 10.194, 15.494], [6.639, 3.93, 12.424], [3.205, 8.318, 13.404], [0.862, 9.915, 18.429], [4.478, 7.468, 14.683], [0.964, 1.079, 13.956], [7.541, 1.104, 13.547], [7.157, 7.064, 13.655], [0.137, 8.25, 16.139], [3.62, 10.105, 13.986], [8.693, 2.288, 14.552]]}, "notes_on_the_results": {"known_limit": "The melt's height was fixed by an assumed volume for each oxide, mostly near its crystal's, so the added thickness largely repeats that input, and says little about which volumes suit a glass. Also, the blank's own HfO₂ opens about two Si–O–Si bridges a cell, and leaves about four more oxygens on one Si, so a gain in bridges against the blank needn't mean that a layer makes any. "}, "run_times": ["melt and quench of 2 cells with the learned potential PET-MAD, 64 runs (160 atoms): 1,959 to 4,689 s each on 4 vCPUs (AMD EPYC, Intel Xeon).", "r²SCAN relaxation, 128 runs (160 atoms): 95 to 532 s each on 16 vCPUs (AMD EPYC, Intel Xeon).", "HSE06 single point, 4 runs (160 atoms): 400 to 609 s each on 16 vCPUs (AMD EPYC, Intel Xeon)."]}